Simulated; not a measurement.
{"series": "Guests put into the same voids of amorphous Ni₆₀Nb₄₀, in which only the guest changes", "guest": "K", "host": "amorphous Ni₆₀Nb₄₀", "what": "One extra K atom, put in turn into each cell's roomiest void and the roomiest that lies 4.5 Å or more from that, and the lowest way that was found out of the place in which it comes to rest. That can be the site of a host atom, which it has pushed away. These are single hops, often uphill or with neighbours moving too, and not a path across the film.", "method": "Plane-wave PAW DFT in our DFT code, in neutral cells at the host's own lattice, with a Gaussian smearing of 0.1 eV and no vibrational terms. r²SCAN relaxed the atoms to about 0.025 eV/Å, and ran climbing-image elastic bands to 0.06, at the one k-point (¼, ¼, ¼) and without the program's default test that a top has only one unstable direction. Its energies are single points with a search for lower electronic states, on a shifted 2×2×2 mesh, with a smooth cutoff centred on 510 eV, and are extrapolated to no smearing. PBEsol and RPBE have the same structures, scaled to the host's volume in that functional, with no relaxation or search of their own, so a very low barrier can come out negative. They start from r²SCAN's state, or for a foreign guest from V to Ni afresh, with a moment on it.", "search": "The learned potential PET-MAD-S 1.6 let the guest fall, up to six times, to any lower state that it found within 2 Å or behind a barrier under 0.3 eV. It then pulled it in up to 16 directions until it rested in a well 2 Å or more away, and relaxed up to six of those paths. r²SCAN ran up to four of the lowest. From r²SCAN's start, another learned potential then made bands to up to 32 points around the guest, and r²SCAN ran up to three of the lowest. Where r²SCAN met a lower start, both searches proposed again from there, for up to six rounds in all. r²SCAN's lowest band from the last start that moves the guest 1.8 Å or more is given, with any that ends in a well preferred.", "definitions": "The solution energy is the cell's with the guest, less the host's and that of an atom of the guest's element. Where the host relaxed to a lower state once the guest was taken out, that state is the reference (host_settled_by_eV). The barrier is the path's top over its start, and the top over the element is the sum of those two. Any settling of the glass along the path counts in its top and end. An element's reference is its crystal, relaxed in each functional: body-centred cubic K. A rate is (kT/h) exp(−barrier/kT), with that prefactor assumed, for a guest that is already at the start. It ignores the hop back, and so is no rate of diffusion. Neighbours lie within 0.45 Å of the sum of the two covalent radii. Charges and volumes are Bader's, and are null where the program warned of unstable basins at or beside the guest, and for Be, whose charges proved erratic. Moments are Hirshfeld's, and in a host that is otherwise no magnet a small one on the cell alone may be an artefact. atoms_near lists those within 3.6 Å of the guest, by their x, y and z from it in Å. band is at the one k-point, and gives each image's distance of the guest from its start in Å, and its energy in eV. Of the other bands, an unfinished one was usually stopped as too high, so its top is no saddle, and one to no well ends under 0.05 eV below its top. band's_warnings are the program's own codes. estimated_change_at_a_relaxed_volume_eV comes from the pressures and the bulk modulus, and isn't included in any value.", "lab_check": "This missed its check. In 16 scored cases in glasses of metals alone, the main method's mean barrier was on average 48% from the measured activation energy of diffusion (Hahn et al., 1987; Dörner and Mehrer, 1991; Sharma et al., 1994; Faupel et al., 2003; Rigoni et al., 2024), and too low in all, where our mark was 20%. So these single hops' barriers and rates shouldn't be taken for those of long-range diffusion. Changes between guests in one glass were off by a mean of 0.18 eV, or 65% of their measured size, and 8 of the 8 over 0.3 eV had the right sign. Ag's mean barrier in CuZr was 32% over a doubtful measurement that we had set aside beforehand. No solution energy was checked.", "known_errors": "Sites differ, so in nitrides and carbides a case's mean solution energy has a standard error of about 0.24 eV (34% of its typical size), and its mean barrier one of 0.23 eV (18%). In other hosts those are 0.16 eV (26%) and 0.18 eV (16%). A missed path leaves a barrier too high, and a missed site leaves a solution energy too high and usually its barrier too low. A settling of the glass that no run exposed counts as binding, and leaves a solution energy too low. The later rounds of the search lowered the first round's top by over 0.1 eV in 161 of 791 voids. In 5% of hops the motion across the top is chiefly the host's, so the barrier of the guest's own step may differ. In 15 cases, a search twice as hard from another seed moved 90 solution energies by a mean of 0.24 eV (31% of their mean size): 22 down and 14 up by over 0.1 eV, and at worst by 2.0. It moved 88 barriers by a mean of 0.29 eV (22% of their mean size): 22 down and 24 up by over 0.1 eV, and at worst by 2.5. It moved those 15 cases' mean barriers by a mean of 0.16 eV (12% of their mean size). Going from the one k-point to the mesh moved 1309 barriers of voids and vacancies by a mean of 0.05 eV (5% of their mean size), and a 3×3×3 mesh then moved 16 voids' barriers by a mean of 0.02 eV (1% of their mean size). VASP's r²SCAN, on the same structures, differed from 23 barriers by a mean of 0.005 eV (0.5% of their mean size). The test of a top's order left 13 voids' barriers unchanged, 12 of them in metallic glasses. Three more, in trial cells of nitrides, gave no comparison, as the repeat found a lower start. No larger cell was tried.", "the_host": {"cells": "3 periodic cells with no surface, chosen from four or five for a low energy and no strong Bragg peak, though so small a cell can be partly ordered or demixed. Learned potentials quenched them from the melt (NEP89, under 1 GPa, at about 1, 2 and 6 K/ps). The learned PET-MAD-S 1.6 annealed each briefly and kept whichever of 580 or more local disturbances, swaps of unlike atoms among them, lowered it, and r²SCAN relaxed it to about zero stress. Such a glass can still settle further, and a deposited film can be more porous, less pure or crystalline.", "atoms_in_a_cell": {"Nb": 40, "Ni": 60}, "in_r²SCAN_without_spin": {"density_g_cm3": 8.9, "one_cell's_rough_bulk_modulus_GPa": 210, "states_at_the_Fermi_level_per_eV_and_atom": 0.9, "mean_Bader_charges_e": {"Nb": 0.94, "Ni": -0.62}}}, "over_the_voids": {"solution_energy_eV": {"count": 6, "mean": {"r²SCAN": 5.05, "PBEsol": 5.02, "RPBE": 5.01}, "r²SCAN's_range": [3.36, 6.09], "r²SCAN's_standard_error": 0.4, "methods'_agreement_beyond_0.05_eV": {"on_each_member's_sign": {"agree": 6, "disagree": 0}, "on_each_pair's_order": {"agree": 14, "disagree": 1}}}, "barrier_eV": {"count": 6, "mean": {"r²SCAN": 1.61, "PBEsol": 1.62, "RPBE": 1.51}, "r²SCAN's_range": [1.04, 2.37], "r²SCAN's_standard_error": 0.21, "methods'_agreement_beyond_0.05_eV": {"on_each_member's_sign": {"agree": 6, "disagree": 0}, "on_each_pair's_order": {"agree": 14, "disagree": 0, "too_close_to_tell": 1}}}, "top_over_the_element_eV": {"count": 6, "mean": {"r²SCAN": 6.66, "PBEsol": 6.64, "RPBE": 6.53}, "r²SCAN's_range": [5.73, 7.48], "r²SCAN's_standard_error": 0.26, "methods'_agreement_beyond_0.05_eV": {"on_each_member's_sign": {"agree": 6, "disagree": 0}, "on_each_pair's_order": {"agree": 13, "disagree": 0, "too_close_to_tell": 2}}}}, "voids": [{"cell": 1, "took_the_site_of_a_host_atom": "Nb", "solution_energy_eV": {"r²SCAN": 4.91, "PBEsol": 4.89, "RPBE": 4.9}, "barrier_eV": {"r²SCAN": 2.12, "PBEsol": 2.1, "RPBE": 1.89}, "top_over_the_element_eV": {"r²SCAN": 7.04, "PBEsol": 6.99, "RPBE": 6.78}, "end_over_start_eV": {"r²SCAN": 1.65, "PBEsol": 1.67, "RPBE": 1.46}, "log10_of_the_hop's_rate_per_s": {"100 °C": {"r²SCAN": -15.8, "PBEsol": -15.4, "RPBE": -12.6, "spread": 3.2}, "400 °C": {"r²SCAN": -2.8, "PBEsol": -2.6, "RPBE": -1.0, "spread": 1.8}}, "in_r²SCAN": {"start's_distance_from_the_void_Å": 4.3, "at_the_start": {"neighbours": {"Nb": {"count": 9, "shortest_Å": 2.72, "mean_Å": 3.3}, "Ni": {"count": 8, "shortest_Å": 2.67, "mean_Å": 3.06}}, "charge_e": 0.51, "volume_Å³": 13.8, "moment_μB": 0.0, "atoms_near": "Ni -1.55 -2.15 -0.34; Nb -1.71 -0.59 2.03; Ni 0.72 2.65 0.51; Nb -0.55 2.04 -1.88; Ni 1.87 1.64 -1.56; Ni -1.75 -0.34 -2.33; Ni -1.08 1.88 2.01; Ni 1.23 -2.31 -1.38; Nb 1.61 -2.00 1.58; Nb 2.94 -0.61 -0.47; Nb 1.31 1.04 2.78; Nb 1.01 -0.37 -3.10; Ni -0.76 -2.93 1.82; Nb -3.50 -0.42 -0.39"}, "host_atoms_displaced_over_1_Å_at_the_start": {"Nb": 1, "Ni": 2}, "rise_in_the_cell's_pressure_on_insertion_GPa": 4.36, "estimated_change_at_a_relaxed_volume_eV": {"solution_energy": -0.38, "barrier": -0.1}, "at_the_top": {"neighbours": {"Nb": {"count": 8, "shortest_Å": 2.63, "mean_Å": 3.38}, "Ni": {"count": 10, "shortest_Å": 2.53, "mean_Å": 2.99}}, "charge_e": 0.5, "volume_Å³": 13.5, "moment_μB": 0.0, "atoms_near": "Ni -2.26 0.68 0.89; Ni 0.64 -0.62 -2.43; Ni -0.65 1.71 -1.85; Nb 0.75 -1.05 2.29; Ni 1.23 -2.39 -0.15; Ni 1.18 1.45 2.11; Nb 1.83 1.58 -1.78; Ni -0.96 -2.60 -1.45; Nb -2.85 -1.40 -0.51; Ni -1.87 -1.36 2.32; Nb 0.19 3.29 0.53; Ni -0.89 0.76 3.17; Ni -2.94 0.93 -1.50; Ni 2.79 2.04 0.52; Nb 3.56 -0.47 -0.01"}, "moving_most_across_the_top": "Ni, 2.5 Å from the guest", "at_the_end": {"neighbours": {"Nb": {"count": 9, "shortest_Å": 2.69, "mean_Å": 3.42}, "Ni": {"count": 10, "shortest_Å": 2.59, "mean_Å": 3.01}}, "charge_e": 0.55, "volume_Å³": 13.9, "moment_μB": 0.0}, "jump_Å": 2.91, "neighbours_left_behind": 9, "other_atoms_that_moved_over_1_Å": ["Ni 2.5", "Ni 2.1", "Nb 2.1", "Nb 2.0", "Ni 1.9"], "band": [[0.0, 0.0], [0.3, 0.3], [0.6, 0.88], [0.9, 1.53], [1.2, 1.89], [1.6, 1.95], [1.9, 2.06], [2.2, 2.12], [2.5, 2.05], [2.7, 1.77], [2.9, 1.57]], "other_bands'_tops_eV": ["2.17"], "moved_with_spin": false, "rise_in_the_cell's_pressure_from_start_to_top_GPa": 0.56}}, {"cell": 1, "took_the_site_of_a_host_atom": "Ni", "solution_energy_eV": {"r²SCAN": 4.84, "PBEsol": 4.85, "RPBE": 4.96}, "barrier_eV": {"r²SCAN": 1.53, "PBEsol": 1.53, "RPBE": 1.44}, "top_over_the_element_eV": {"r²SCAN": 6.38, "PBEsol": 6.38, "RPBE": 6.4}, "end_over_start_eV": {"r²SCAN": 0.6, "PBEsol": 0.48, "RPBE": 0.53}, "log10_of_the_hop's_rate_per_s": {"100 °C": {"r²SCAN": -7.8, "PBEsol": -7.7, "RPBE": -6.5, "spread": 1.3}, "400 °C": {"r²SCAN": 1.7, "PBEsol": 1.7, "RPBE": 2.4, "spread": 0.7}}, "in_r²SCAN": {"start's_distance_from_the_void_Å": 2.0, "at_the_start": {"neighbours": {"Nb": {"count": 6, "shortest_Å": 2.81, "mean_Å": 3.05}, "Ni": {"count": 10, "shortest_Å": 2.59, "mean_Å": 3.04}}, "charge_e": 0.49, "volume_Å³": 13.4, "moment_μB": 0.0, "atoms_near": "Ni -1.36 -1.50 -1.61; Ni 2.37 -1.21 0.03; Ni 1.55 -0.09 2.21; Ni -2.69 -0.70 0.11; Nb -1.69 1.26 1.86; Ni -0.41 2.73 -0.68; Nb 0.39 -2.52 1.32; Nb -1.26 1.16 -2.32; Nb 2.20 1.89 0.63; Ni 0.46 -0.77 -2.93; Nb 1.72 1.46 -2.23; Ni -2.75 1.81 -0.22; Ni -0.56 -0.77 3.16; Ni 0.48 2.02 2.74"}, "host_atoms_displaced_over_1_Å_at_the_start": {"Ni": 1}, "rise_in_the_cell's_pressure_on_insertion_GPa": 4.14, "estimated_change_at_a_relaxed_volume_eV": {"solution_energy": -0.34, "barrier": -0.07}, "at_the_top": {"neighbours": {"Nb": {"count": 10, "shortest_Å": 2.92, "mean_Å": 3.56}, "Ni": {"count": 10, "shortest_Å": 2.24, "mean_Å": 2.91}}, "charge_e": 0.48, "volume_Å³": 13.0, "moment_μB": 0.0, "atoms_near": "Ni 1.44 -0.38 -1.67; Ni 0.32 0.04 2.30; Ni -1.97 -0.08 1.43; Ni -1.31 -0.62 -2.29; Nb -0.71 2.55 -1.25; Ni -0.19 -2.96 0.53; Ni 2.77 -0.39 1.28; Ni 0.33 3.03 0.89; Ni 0.16 -2.58 -1.89; Nb 2.47 1.97 -0.86; Nb -3.09 0.92 -0.70; Ni -2.04 2.38 1.09; Nb 2.25 -2.47 -0.24; Nb -2.61 -2.14 -0.52; Ni 0.84 1.74 -3.00"}, "moving_most_across_the_top": "Ni, 2.3 Å from the guest", "at_the_end": {"neighbours": {"Nb": {"count": 7, "shortest_Å": 2.76, "mean_Å": 3.24}, "Ni": {"count": 9, "shortest_Å": 2.32, "mean_Å": 2.95}}, "charge_e": 0.44, "volume_Å³": 13.0, "moment_μB": 0.0}, "jump_Å": 2.09, "neighbours_left_behind": 7, "other_atoms_that_moved_over_1_Å": ["Ni 3.3", "Ni 2.4"], "band": [[0.0, 0.0], [0.3, 0.46], [0.4, 0.9], [0.5, 0.7], [0.5, 0.23], [0.8, 0.28], [1.3, 0.84], [1.6, 1.56], [1.6, 1.03], [1.8, 0.98], [2.1, 0.64]], "other_bands'_tops_eV": ["2.13 (unfinished)", "2.47 (unfinished)", "2.48 (unfinished)"], "moved_with_spin": false, "rise_in_the_cell's_pressure_from_start_to_top_GPa": 0.38}}, {"cell": 2, "solution_energy_eV": {"r²SCAN": 6.09, "PBEsol": 6.01, "RPBE": 5.97}, "barrier_eV": {"r²SCAN": 1.38, "PBEsol": 1.53, "RPBE": 1.34}, "top_over_the_element_eV": {"r²SCAN": 7.48, "PBEsol": 7.54, "RPBE": 7.31}, "end_over_start_eV": {"r²SCAN": 0.93, "PBEsol": 0.99, "RPBE": 1.03}, "log10_of_the_hop's_rate_per_s": {"100 °C": {"r²SCAN": -5.8, "PBEsol": -7.8, "RPBE": -5.2, "spread": 2.6}, "400 °C": {"r²SCAN": 2.8, "PBEsol": 1.7, "RPBE": 3.1, "spread": 1.4}}, "in_r²SCAN": {"start's_distance_from_the_void_Å": 1.1, "at_the_start": {"neighbours": {"Nb": {"count": 6, "shortest_Å": 2.81, "mean_Å": 2.99}, "Ni": {"count": 9, "shortest_Å": 2.56, "mean_Å": 3.02}}, "charge_e": 0.48, "volume_Å³": 13.5, "moment_μB": 0.0, "atoms_near": "Ni -1.93 -0.92 -1.40; Ni 2.63 -0.20 -0.63; Nb -2.27 1.57 0.49; Nb 1.26 2.48 -0.40; Ni -2.03 -1.40 1.44; Nb 2.07 0.44 2.00; Nb -0.18 -2.91 0.21; Ni 2.04 -1.83 1.07; Ni -1.36 1.49 -2.19; Nb 0.09 -0.51 -3.02; Ni -0.11 2.45 1.85; Ni -1.35 0.54 2.89; Ni 1.44 -2.49 -1.51; Nb 0.03 -1.53 3.04; Ni -0.93 3.42 -0.62"}, "host_atoms_displaced_over_1_Å_at_the_start": {"Nb": 1, "Ni": 2}, "rise_in_the_cell's_pressure_on_insertion_GPa": 4.36, "estimated_change_at_a_relaxed_volume_eV": {"solution_energy": -0.38, "barrier": -0.16}, "at_the_top": {"neighbours": {"Nb": {"count": 8, "shortest_Å": 2.66, "mean_Å": 3.29}, "Ni": {"count": 11, "shortest_Å": 2.5, "mean_Å": 3.17}}, "charge_e": 0.51, "volume_Å³": 13.9, "moment_μB": 0.0, "atoms_near": "Ni -1.07 -0.40 -2.23; Nb 0.71 -2.53 -0.38; Ni -0.38 1.18 2.41; Nb -1.56 2.25 -0.17; Nb 2.44 1.18 1.07; Ni -1.34 -1.33 2.31; Ni -3.01 -0.27 -0.37; Ni 2.80 -1.23 0.51; Ni 0.52 2.97 0.96; Ni -1.86 -2.41 -0.98; Nb 1.33 -0.97 2.81; Ni 3.14 0.32 -1.30; Nb 1.15 0.36 -3.19; Ni -0.54 2.05 -2.72; Nb 1.89 2.80 -1.19"}, "moving_most_across_the_top": "Ni, 3.0 Å from the guest", "at_the_end": {"neighbours": {"Nb": {"count": 7, "shortest_Å": 2.74, "mean_Å": 3.01}, "Ni": {"count": 8, "shortest_Å": 2.5, "mean_Å": 2.98}}, "charge_e": 0.44, "volume_Å³": 13.1, "moment_μB": 0.0}, "jump_Å": 2.5, "neighbours_left_behind": 7, "other_atoms_that_moved_over_1_Å": ["Ni 2.5", "Ni 1.6", "Nb 1.4", "Ni 1.3"], "band": [[0.0, 0.0], [0.2, 0.11], [0.5, 0.29], [0.7, 0.75], [0.9, 1.22], [1.1, 1.36], [1.4, 1.22], [1.7, 1.12], [2.1, 0.99], [2.3, 0.84], [2.5, 0.74]], "moved_with_spin": false, "rise_in_the_cell's_pressure_from_start_to_top_GPa": 0.82}}, {"cell": 2, "took_the_site_of_a_host_atom": "Nb", "solution_energy_eV": {"r²SCAN": 5.95, "PBEsol": 5.92, "RPBE": 5.88}, "barrier_eV": {"r²SCAN": 1.04, "PBEsol": 1.04, "RPBE": 0.97}, "top_over_the_element_eV": {"r²SCAN": 6.99, "PBEsol": 6.96, "RPBE": 6.85}, "end_over_start_eV": {"r²SCAN": 0.14, "PBEsol": 0.04, "RPBE": -0.04}, "log10_of_the_hop's_rate_per_s": {"100 °C": {"r²SCAN": -1.2, "PBEsol": -1.1, "RPBE": -0.2, "spread": 1.0}, "400 °C": {"r²SCAN": 5.4, "PBEsol": 5.4, "RPBE": 5.9, "spread": 0.5}}, "in_r²SCAN": {"start's_distance_from_the_void_Å": 1.4, "at_the_start": {"neighbours": {"Nb": {"count": 5, "shortest_Å": 2.75, "mean_Å": 3.11}, "Ni": {"count": 12, "shortest_Å": 2.39, "mean_Å": 2.98}}, "charge_e": 0.5, "volume_Å³": 13.1, "moment_μB": 0.0, "atoms_near": "Ni 1.32 1.56 -1.24; Ni -1.43 1.72 -1.48; Ni 1.16 -2.40 0.60; Ni 0.47 -1.07 2.49; Nb -1.40 -2.33 -0.44; Ni -2.84 -0.09 -0.36; Nb -1.35 1.08 2.38; Ni 2.71 -0.52 1.07; Ni 1.17 -0.42 -2.75; Ni -1.49 -0.53 -2.57; Ni -2.10 -1.30 1.77; Nb 2.09 1.88 1.32; Ni 0.64 -2.55 -1.86; Nb -0.19 3.30 0.44; Nb 2.91 -1.11 -1.36; Ni -2.59 2.22 0.63; Ni 0.07 1.39 -3.31"}, "host_atoms_displaced_over_1_Å_at_the_start": {"Nb": 2, "Ni": 3}, "rise_in_the_cell's_pressure_on_insertion_GPa": 4.28, "estimated_change_at_a_relaxed_volume_eV": {"solution_energy": -0.37, "barrier": -0.05}, "at_the_top": {"neighbours": {"Nb": {"count": 6, "shortest_Å": 2.67, "mean_Å": 3.15}, "Ni": {"count": 11, "shortest_Å": 2.55, "mean_Å": 3.02}}, "charge_e": 0.47, "volume_Å³": 13.0, "moment_μB": 0.0, "atoms_near": "Ni 1.10 -1.83 1.39; Nb -1.75 0.41 1.97; Nb -0.29 -1.88 -1.91; Ni 1.46 0.88 -2.11; Ni -2.03 -1.80 0.61; Ni 2.69 -0.85 -0.12; Ni -1.07 1.19 -2.42; Nb 0.03 2.89 -0.49; Nb 2.52 1.51 0.29; Ni -2.36 1.75 -0.33; Ni 0.22 2.23 1.98; Ni -2.51 -0.57 -1.55; Ni 0.14 -0.34 3.33; Ni -0.39 -3.47 0.27"}, "moving_most_across_the_top": "Nb, 2.7 Å from the guest", "at_the_end": {"neighbours": {"Nb": {"count": 8, "shortest_Å": 2.76, "mean_Å": 3.34}, "Ni": {"count": 11, "shortest_Å": 2.57, "mean_Å": 3.11}}, "charge_e": 0.51, "volume_Å³": 13.8, "moment_μB": 0.0}, "jump_Å": 2.4, "neighbours_left_behind": 6, "other_atoms_that_moved_over_1_Å": ["Nb 2.2", "Nb 2.1", "Ni 2.0", "Ni 1.7", "Nb 1.6", "Ni 1.3"], "band": [[0.0, 0.0], [0.2, 0.25], [0.4, 0.54], [0.6, 0.74], [0.8, 0.83], [1.0, 1.08], [1.2, 1.14], [1.5, 1.1], [1.8, 0.9], [2.1, 0.46], [2.4, 0.08]], "other_bands'_tops_eV": ["1.49 (unfinished)", "1.62 (unfinished)"], "moved_with_spin": false, "rise_in_the_cell's_pressure_from_start_to_top_GPa": 0.3}}, {"cell": 3, "took_the_site_of_a_host_atom": "Nb", "solution_energy_eV": {"r²SCAN": 3.36, "PBEsol": 3.35, "RPBE": 3.3}, "barrier_eV": {"r²SCAN": 2.37, "PBEsol": 2.36, "RPBE": 2.18}, "top_over_the_element_eV": {"r²SCAN": 5.73, "PBEsol": 5.72, "RPBE": 5.48}, "end_over_start_eV": {"r²SCAN": 1.44, "PBEsol": 1.5, "RPBE": 1.41}, "log10_of_the_hop's_rate_per_s": {"100 °C": {"r²SCAN": -19.2, "PBEsol": -19.1, "RPBE": -16.6, "spread": 2.6}, "400 °C": {"r²SCAN": -4.6, "PBEsol": -4.6, "RPBE": -3.2, "spread": 1.4}}, "in_r²SCAN": {"start's_distance_from_the_void_Å": 2.0, "at_the_start": {"neighbours": {"Nb": {"count": 8, "shortest_Å": 3.12, "mean_Å": 3.52}, "Ni": {"count": 12, "shortest_Å": 2.6, "mean_Å": 3.07}}, "charge_e": 0.58, "volume_Å³": 14.3, "moment_μB": 0.0, "atoms_near": "Ni -0.81 -2.13 -1.26; Ni -0.47 1.96 1.79; Ni 2.59 0.52 0.79; Ni -1.05 -2.25 1.26; Ni -0.30 2.84 -0.48; Ni -2.26 1.58 -1.38; Nb -0.32 -0.44 3.07; Ni 1.86 -1.52 2.00; Nb -0.06 1.75 -2.62; Ni 2.14 2.12 -1.01; Nb 2.51 -0.07 -1.97; Ni 0.28 -0.64 -3.23; Nb -3.14 -0.90 -0.55; Ni 1.48 -2.37 -1.84; Ni -2.69 -0.49 2.01"}, "host_atoms_displaced_over_1_Å_at_the_start": {"Nb": 1, "Ni": 3}, "rise_in_the_cell's_pressure_on_insertion_GPa": 4.39, "estimated_change_at_a_relaxed_volume_eV": {"solution_energy": -0.39, "barrier": -0.08}, "at_the_top": {"neighbours": {"Nb": {"count": 6, "shortest_Å": 3.18, "mean_Å": 3.52}, "Ni": {"count": 11, "shortest_Å": 2.49, "mean_Å": 2.91}}, "charge_e": 0.55, "volume_Å³": 13.8, "moment_μB": 0.0, "atoms_near": "Ni 1.11 -2.06 -0.84; Ni -1.10 2.14 -1.23; Ni 0.43 -2.08 1.68; Ni 2.53 0.54 0.85; Ni -1.45 2.06 1.15; Ni -1.46 -0.23 2.38; Ni -2.12 -1.54 -1.04; Ni 0.80 1.97 2.11; Ni 0.94 2.89 -0.12; Nb 1.22 1.83 -2.30; Nb -0.98 -0.41 -3.11; Nb -3.23 0.86 0.26; Ni 1.46 -0.60 -2.97; Nb 1.02 -0.24 3.32; Ni -1.93 -2.53 1.52"}, "moving_most_across_the_top": "Ni, 2.5 Å from the guest", "at_the_end": {"neighbours": {"Nb": {"count": 9, "shortest_Å": 2.86, "mean_Å": 3.52}, "Ni": {"count": 11, "shortest_Å": 2.68, "mean_Å": 3.12}}, "charge_e": 0.59, "volume_Å³": 14.7, "moment_μB": 0.0}, "jump_Å": 2.67, "neighbours_left_behind": 10, "other_atoms_that_moved_over_1_Å": ["Nb 2.2", "Ni 1.9", "Ni 1.9", "Ni 1.5", "Ni 1.2", "Nb 1.2"], "band": [[0.0, 0.0], [0.1, 0.17], [0.3, 0.81], [0.6, 1.59], [1.0, 1.98], [1.3, 2.43], [1.5, 1.92], [1.5, 1.95], [1.8, 2.06], [2.2, 1.97], [2.7, 1.35]], "other_bands'_tops_eV": ["3.79 (unfinished)"], "moved_with_spin": false, "rise_in_the_cell's_pressure_from_start_to_top_GPa": 0.42}}, {"cell": 3, "took_the_site_of_a_host_atom": "Nb", "solution_energy_eV": {"r²SCAN": 5.12, "PBEsol": 5.08, "RPBE": 5.07}, "barrier_eV": {"r²SCAN": 1.22, "PBEsol": 1.18, "RPBE": 1.26}, "top_over_the_element_eV": {"r²SCAN": 6.34, "PBEsol": 6.26, "RPBE": 6.33}, "end_over_start_eV": {"r²SCAN": 0.26, "PBEsol": 0.15, "RPBE": 0.31}, "log10_of_the_hop's_rate_per_s": {"100 °C": {"r²SCAN": -3.6, "PBEsol": -3.0, "RPBE": -4.1, "spread": 1.1}, "400 °C": {"r²SCAN": 4.0, "PBEsol": 4.3, "RPBE": 3.7, "spread": 0.6}}, "in_r²SCAN": {"start's_distance_from_the_void_Å": 1.7, "at_the_start": {"neighbours": {"Nb": {"count": 8, "shortest_Å": 2.84, "mean_Å": 3.35}, "Ni": {"count": 10, "shortest_Å": 2.56, "mean_Å": 3.06}}, "charge_e": 0.53, "volume_Å³": 13.9, "moment_μB": 0.0, "atoms_near": "Ni 1.38 1.38 1.65; Ni -2.66 0.20 0.10; Ni -1.55 -1.23 1.83; Ni 2.04 1.46 -1.11; Ni 0.27 -2.52 1.05; Nb -0.44 2.57 -1.13; Ni -2.08 -2.12 -0.39; Nb -0.05 -2.73 -1.55; Ni 0.59 0.86 -3.03; Nb -1.71 -0.27 -2.73; Nb 2.93 -0.69 1.37; Nb 2.36 -0.99 -2.09; Nb 0.52 -0.69 3.25"}, "host_atoms_displaced_over_1_Å_at_the_start": {"Nb": 1, "Ni": 1}, "rise_in_the_cell's_pressure_on_insertion_GPa": 4.35, "estimated_change_at_a_relaxed_volume_eV": {"solution_energy": -0.39, "barrier": 0.04}, "at_the_top": {"neighbours": {"Nb": {"count": 8, "shortest_Å": 2.5, "mean_Å": 3.38}, "Ni": {"count": 9, "shortest_Å": 2.46, "mean_Å": 2.83}}, "charge_e": 0.45, "volume_Å³": 12.6, "moment_μB": 0.0, "cell's_moment_μB": 3.0, "atoms_near": "Ni -2.06 -1.26 0.42; Ni -0.67 -1.16 -2.10; Nb 1.35 2.10 0.10; Ni 0.46 -1.35 2.06; Ni -0.88 1.73 -1.75; Ni 0.35 -2.63 -0.31; Ni -2.13 2.07 0.42; Ni 2.94 0.11 -0.64; Nb -0.83 1.29 2.67; Ni 2.33 0.51 2.01; Nb 2.53 -1.79 0.87; Nb 1.27 1.02 -2.89; Nb -2.93 0.26 -1.76; Ni -2.07 -0.86 2.75"}, "moving_most_across_the_top": "Ni, 2.5 Å from the guest", "at_the_end": {"neighbours": {"Nb": {"count": 9, "shortest_Å": 2.53, "mean_Å": 3.38}, "Ni": {"count": 8, "shortest_Å": 2.39, "mean_Å": 2.89}}, "charge_e": 0.47, "volume_Å³": 13.2, "moment_μB": 0.0}, "jump_Å": 3.4, "neighbours_left_behind": 11, "other_atoms_that_moved_over_1_Å": ["Ni 3.6", "Nb 2.9", "Nb 2.0", "Ni 1.8", "Ni 1.5"], "band": [[0.0, 0.0], [0.3, 0.22], [0.7, 0.4], [1.5, 0.71], [2.3, 1.0], [3.0, 1.26], [3.3, 0.92], [3.3, 0.67], [3.4, 0.59], [3.4, 0.41], [3.4, 0.22]], "other_bands'_tops_eV": ["1.59", "1.57 (unfinished)"], "moved_with_spin": false, "rise_in_the_cell's_pressure_from_start_to_top_GPa": -0.23}}], "run_times": ["a search for paths on the learned potential PET-MAD-S 1.6 (101 atoms): 4,493 s on 16 vCPUs (Intel Xeon).", "r²SCAN relaxations and elastic bands in our DFT code, for a guest in a void, 7 runs (101 atoms): 34 to 86 s each on one H100.", "searches for saddles and their ends with a learned potential, and not DFT, 6 runs (101 atoms): 3 to 7 s each on one shared H100.", "searches for lower electronic states, and single points in r²SCAN, PBEsol and RPBE, in our DFT code, 6 runs (101 atoms): 111 to 163 s each on one H100.", "r²SCAN relaxation of an element's crystal in our DFT code (1 atoms): 8 s on 8 vCPUs (AMD EPYC).", "PBEsol relaxation of an element's crystal in our DFT code (1 atoms): 7 s on 8 vCPUs (AMD EPYC).", "RPBE relaxation of an element's crystal in our DFT code (1 atoms): 8 s on 8 vCPUs (AMD EPYC).", "searches for lower electronic states, and single points in r²SCAN, PBEsol and RPBE, in our DFT code, 3 runs (100 atoms): 40 to 52 s each on one H200."]}